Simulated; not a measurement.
{"formula": "CaFeSiO5", "space_group": "C2/c", "property": "refractive index and optical absorption", "method": {"name": "r²SCAN+U by independent particles, moved to HSE06's gap, without excitons, local fields, phonons or spin–orbit coupling", "program": "dft"}, "notes": ["Those differ slightly, which adds to the error of any difference between the runs, and can by itself fail a check.", "HSE06 can hold up moments and open a false gap in a compound that is really a metal, as many with one d electron or a mixed valence are.", "The remaining notes are on the crystal's structure and ground state.", "In our tests on oxides, the gap in r²SCAN with a U missed measured ones by 0.5 eV on average, and was about as often too wide as too narrow.", "r²SCAN+U can choose the wrong magnetic order, or give one to a crystal that really has none."], "caution": "Some of these results are doubtful; see the notes after them.", "values": {"refractive_index_at_589_nm": null, "onset_of_direct_absorption_at_1_per_μm_eV": null}, "structure": {"cell": {"a": 6.459, "b": 8.826, "c": 6.814, "beta": 113.87}, "sites": [["Ca", "4e", 0, 0.3295, 0.25], ["Fe", "4a", 0, 0, 0], ["Si", "4e", 0, 0.6791, 0.25], ["O", "4e", 0, 0.0684, 0.25], ["O", "8f", 0.1029, 0.2177, 0.6134], ["O", "8f", 0.1872, 0.4392, 0.9142]], "relaxed_in": "r²SCAN+U (U = 2.5 eV on Fe)", "starting_structure": "a calculated one from the Alexandria database"}, "ground_state": {"method": "r²SCAN+U", "program": "dft", "energy_above_hull_meV_per_atom": 82, "magnetic_order": "antiferromagnetic"}, "notes_on_the_results": {"notes": ["The unshifted direct gap is under 0.15 eV. The dipoles grow as one over that gap, and a shift doesn't shrink them, so the absorption near the edge can be far too high. So none of the figures in these notes is given as a value.", "Optical spectrum by independent particles, in the DFT code with r²SCAN+U, without excitons, local fields, phonons or spin–orbit coupling. Every transition is moved up by 0.88 eV, which makes the least direct gap 1.02 eV, as in HSE06. The band gap in HSE06 is 0.99 eV, and without phonons nothing is absorbed between the two.", "The transition across r²SCAN+U's least direct gap is forbidden or nearly so: its Kane energy 2|p|²/m is under 0.01 eV. The first one at that point whose mean Kane energy is 1 eV or more lies 2.83 eV higher.", "Averaged over polarisations, absorption reaches 1 per μm (10⁴ cm⁻¹) at 1.33 eV, which is 0.34 eV above the band gap of 0.99 eV, and 10 per μm at 1.95 eV. At 589 nm (2.10 eV) it is 26 per μm. Direct absorption that is under 1 per μm, but can still matter in a thick piece, begins at the least direct gap of 1.02 eV.", "Some polarisation reaches 1 per μm at 1.31 eV, and at 1.58 eV all of them do, a spread of 0.27 eV. The first polarisation lies perpendicular to the ab plane and the last along b, 90° apart.", "Up to 8 eV, the mean ε₂ has peaks of 5.1 at 2.1 eV, 5.1 at 3.5 eV and 1.0 at 7.8 eV.", "With the ions held, the mean permittivity is 5.96 in the static limit, for a long-wave index of 2.44 and a birefringence of 0.666. At 589 nm the mean refractive index is 2.31 (2.22 at 54° from a, 2.10 along b and 2.89 at 30° from c), with a birefringence of 0.799. That photon's energy lies above the direct gap, so the index there is the real part of a complex one, and can change fast with the wavelength. The mean index doesn't rise from 656 nm to 486, where it is 2.84 and 2.29, so it has no Abbe number.", "Sunlight (AM1.5G) offers 48.8 mA/cm² above the band gap of 0.99 eV, of which a film 500 nm thick on a mirror, with no reflection at its front, absorbs 37.2. With only the radiative loss of a perfect absorber with that gap, the film's efficiency would be 23.7%.", "The shift exceeds the gap that it corrects, so the strength of the absorption near the edge is uncertain. In a magnet one shift for all transitions is crude, and those within an ion's own shell, which colour many such crystals, are missing."], "on_the_method": {"known_error": "Our tests don't cover a spectrum that fails its checks."}}, "run_times": {"this_property": ["HSE06 single point with band energies (32 atoms, 24 k-points, bands at 4 k-points, spin-polarised): 85 s on 16 vCPUs (AMD EPYC).", "PBEsol+U single point, 2 runs (32 atoms, 8 k-points, spin-polarised): 15 to 16 s each on 4 vCPUs (AMD EPYC).", "PBEsol+U search for the lowest filling of the orbitals (32 atoms, 8 k-points, spin-polarised, light settings): 39 s on 4 vCPUs (AMD EPYC).", "HSE06 single point with band energies (32 atoms, 24 k-points, bands at 4 k-points, spin-polarised): 7.7 min on 16 vCPUs (AMD EPYC).", "r²SCAN+U single point with independent-particle optics, 2 runs (32 atoms, 288 k-points, spin-polarised): 2.3 min (1 k-point for the optics, 76 empty bands) and 88 min (123 empty bands) on 16 vCPUs (AMD EPYC).", "Together these used 26 vCPU-hours."]}}